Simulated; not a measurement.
{"formula": "Na2HP3O9", "space_group": "P-1", "property": "elastic stiffness", "method": {"name": "r²SCAN, from the stresses under strains of about 1% with the atoms relaxed, at 0 K", "program": "dft", "known_error": "In our tests of r²SCAN on semiconductors and insulators without moments, the bulk modulus was typically 6% from the measured one (167 crystals), and the shear modulus 4%, mostly too high (57)."}, "notes": ["The constants are the independent ones, in Voigt's notation, with x along a and y in the plane of a and b.", "The first three moduli are a polycrystal's, as Hill's means of Reuss's and Voigt's bounds, and they give the sound speeds and the Debye temperature. The hydrostatic bulk modulus is a single crystal's, in the limit of zero pressure. The minimum conductivity is Cahill's estimate of what vibrations alone would carry in the same solid fully disordered, at high temperature, and isn't the crystal's.", "An elastically stable crystal can still have unstable vibrations.", "The remaining notes are on the crystal's structure and ground state.", "The gap in r²SCAN is typically 20 to 30% too narrow, by our tests."], "structure": {"cell": {"a": 7.104, "b": 7.755, "c": 7.803, "alpha": 82.01, "beta": 62.78, "gamma": 76.95}, "sites": [["Na", "2i", 0.0148, 0.1444, 0.1458], ["Na", "2i", 0.4918, 0.8391, 0.8497], ["H", "2i", 0.0448, 0.2241, 0.4891], ["P", "2i", 0.2847, 0.2055, 0.6553], ["P", "2i", 0.3087, 0.7939, 0.345], ["P", "2i", 0.3196, 0.4542, 0.8728], ["O", "2i", 0.0986, 0.7774, 0.5244], ["O", "2i", 0.1993, 0.0708, 0.8123], ["O", "2i", 0.227, 0.3981, 0.7363], ["O", "2i", 0.2385, 0.2218, 0.4847], ["O", "2i", 0.2637, 0.3356, 0.0481], ["O", "2i", 0.2693, 0.6491, 0.8796], ["O", "2i", 0.2985, 0.9263, 0.1918], ["O", "2i", 0.4209, 0.6011, 0.2668], ["O", "2i", 0.4544, 0.8344, 0.4352]], "relaxed_in": "r²SCAN", "starting_structure": "a measured one from the Crystallography Open Database"}, "values": {"bulk_modulus_GPa": 32.8, "shear_modulus_GPa": 19.6, "young_modulus_GPa": 49.0, "poisson_ratio": 0.25, "elastically_stable": true, "elastic_constants_GPa": {"C11": 123, "C12": 19.0, "C13": 12.5, "C22": 56.7, "C23": 11.1, "C33": 52.4, "C44": 13.4, "C55": 12.8, "C66": 19.2, "C14": 2.8, "C15": -5.1, "C16": 3.8, "C24": -2.4, "C25": -0.3, "C26": 2.1, "C34": 0.9, "C35": 1.7, "C36": -0.9, "C45": -0.9, "C46": -0.1, "C56": 0.8}, "density_g_per_cm3": 2.53, "hydrostatic_bulk_modulus_GPa": 30.3, "bulk_modulus_bounds_GPa": [30.3, 35.2], "shear_modulus_bounds_GPa": [17.5, 21.7], "universal_anisotropy_index": 1.4, "bulk_over_shear_modulus": 1.67, "young_moduli_along_x_y_z_GPa": [111, 51.3, 48.9], "linear_compressibilities_along_x_y_z_per_TPa": [4.61, 13.2, 15.1], "longitudinal_sound_speed_km_per_s": 4.82, "transverse_sound_speed_km_per_s": 2.78, "mean_sound_speed_km_per_s": 3.09, "debye_temperature_K": 397, "minimum_lattice_thermal_conductivity_W_per_m_K": 1.1}, "ground_state": {"method": "r²SCAN", "program": "dft", "energy_above_hull_meV_per_atom": 0, "magnetic_order": "none"}, "run_times": {"this_property": ["r²SCAN relaxation in a fixed cell for the elastic constants, 13 runs (30 atoms, 60 k-points): from 25 s to 38 s (both of those: 8 steps) on 16 vCPUs (AMD EPYC), summing to 7.2 min."]}}